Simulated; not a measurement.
{"formula": "Mg2InNbO6", "space_group": "R3", "property": "relaxed structure and formation energy", "method": {"name": "r²SCAN", "program": "dft", "known_error": "On oxides and halides in our tests, it missed measured formation enthalpies by 0.07 eV per atom and volumes by 1% on average. Its competing phases and elements may have used any of our builds. Put on one zero, their energies agreed within 0.13 meV per atom in nine of ten, but about one magnetic run in fifty ended in another state."}, "notes": ["A learned potential took the relaxation's first steps, and DFT finished it. No distortion of lower symmetry was looked for, except any that an order of spins or orbitals brings, so the crystal may be unstable against one.", "The hull is built from a list of measured and predicted phases of these elements, in the same method. Most of those were relaxed by a learned potential and then loosely by DFT, which in a few left the potential's cell as it was.", "In our tests the cohesive energies of 22 transition metals missed by 0.4 eV per atom on average, and a compound carries its elements' errors in proportion.", "A label such as Mg1 counts that element's sites, in the structure's order.", "Our list of phases has no other structure of this formula, so none was compared.", "In a wide-gap oxide of Ti, V, Nb, Ta, Mo or W, the gap in r²SCAN is typically 0 to 15% below the measured edge of absorption, by our tests."], "values": {"formation_energy_eV_per_atom": -2.687, "energy_above_hull_meV_per_atom": 26, "cohesive_energy_eV_per_atom": 5.62, "band_gap_eV": 3.84, "gap_is_direct": false, "least_direct_gap_eV": 3.95, "density_g_per_cm3": 5.22, "volume_Å3_per_atom": 11.2, "magnetic_order": "none", "dimensions_of_bonding": 3, "is_polar": true, "nearest_neighbours_Å": {"Nb–O": 1.93, "Mg–O": 2.01, "In–O": 2.09}, "neighbours": {"Mg1": "6 O (3 at 2.08 and 3 at 2.14 Å) [MgO₆ octahedron, angles 76 to 102°]", "Mg2": "6 O (3 at 2.01 and 3 at 2.21 Å) [MgO₆ octahedron, angles 80 to 105°]", "In": "6 O (3 at 2.09 and 3 at 2.28 Å) [InO₆ octahedron, angles 78 to 105°]", "Nb": "6 O (3 at 1.93 and 3 at 2.08 Å) [NbO₆ octahedron, angles 79 to 102°]", "O1": "2 Mg at 2.01 and 2.14 Å, 1 Nb at 2.08 Å and 1 In at 2.09 Å", "O2": "1 Nb at 1.93 Å, 2 Mg at 2.08 and 2.21 Å and 1 In at 2.28 Å"}, "shortest_distances_of_other_pairs_Å": {"Mg–Nb": 2.92, "Mg–In": 3.04, "In–Nb": 3.78, "Mg–Mg": 3.81}, "lowest_mixture_of_other_formulas": [{"formula": "Mg4Nb2O9", "space_group": "P-3c1", "share_of_atoms": 0.75, "formation_energy_eV_per_atom": -3.001, "structure_is_from": "the Materials Project"}, {"formula": "In2O3", "space_group": "Ia-3", "share_of_atoms": 0.25, "formation_energy_eV_per_atom": -1.851, "structure_is_from": "the Materials Project"}], "energy_above_that_mixture_meV_per_atom": 26}, "structure": {"cell": {"a": 5.243, "c": 14.12}, "sites": [["Mg", "3a", 0, 0, 0], ["Mg", "3a", 0, 0, 0.4976], ["In", "3a", 0, 0, 0.7128], ["Nb", "3a", 0, 0, 0.207], ["O", "9b", 0.01, 0.7148, 0.1064], ["O", "9b", 0.0275, 0.3426, 0.2678]], "relaxed_in": "r²SCAN", "before_relaxation": {"source": "a calculated one from the Alexandria database", "space_group": "R3", "cell": {"a": 5.31, "c": 14.318}, "sites": [["Mg", "3a", 0, 0, 0], ["Mg", "3a", 0, 0, 0.4966], ["In", "3a", 0, 0, 0.713], ["Nb", "3a", 0, 0, 0.2071], ["O", "9b", 0.011, 0.7153, 0.1053], ["O", "9b", 0.0271, 0.3432, 0.267]]}}, "notes_on_the_results": {"notes": ["Through its 6 O, Mg1 shares a face with 1 Nb, edges with 3 In, and corners with 6 Mg (Mg–O–Mg 128 to 134°) and 3 Nb. Through its 6 O, Mg2 shares a face with 1 In, edges with 3 Nb, and corners with 6 Mg (Mg–O–Mg 128 to 134°) and 3 In. Through its 6 O, In shares a face with 1 Mg, edges with 3 Mg, and corners with 3 Mg and 6 Nb. Through its 6 O, Nb shares a face with 1 Mg, edges with 3 Mg, and corners with 3 Mg and 6 In.", "The formation energy is relative to hcp Mg, tetragonal In, bcc Nb and O₂ molecules.", "No moments survive from a start with parallel spins.", "The band gap is indirect, from a point near k = (0, 0, 0.71) to the zone-boundary point k = (0, 0.5, 1). The least direct gap lies at the zone-boundary point k = (0, 0.5, 1). Here k is in the reciprocal axes of the conventional cell."]}, "run_times": {"relaxation_and_ground_state": ["The learned potential PET-MAD, first guess at the structure, which DFT may not use (10 atoms): 16 s on 4 vCPUs (Intel Xeon).", "r²SCAN single point, 2 runs (10 atoms): 11 s (98 k-points, spin-polarised) and 14 s (7×7×7 k-mesh) on 4 vCPUs (AMD EPYC).", "r²SCAN relaxation (10 atoms, 98 k-points, 6 steps): 12 s on 4 vCPUs (AMD EPYC).", "r²SCAN single point with band energies, 2 runs (10 atoms, 98 k-points): 8 s (bands at 14 k-points) and 17 s (bands at 92 k-points) on 4 vCPUs (AMD EPYC).", "Together these used 5.2 vCPU-minutes."]}}